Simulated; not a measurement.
{"material": "amorphous SiO₂/largely crystalline HfO₂ with an oxide layer of 50% Ca and 50% La", "family": "dipole layers between amorphous silica and largely crystalline hafnia", "design": {"dopant": "Ca", "codopant": "La", "share": 50}, "added_cations_1e14_per_cm2": {"Ca": 3.63, "La": 3.63}, "method": "Learned potentials made this structure. NEP89 quenched the two films, and PET-MAD relaxed them, and then, with every mass set to 25 u, melted the middle of the stack at 5000 K, held it at 3200 K for 4.5 ps, cooled it to 1400 K in 9 ps and then to 100 K, and relaxed it. r²SCAN at 500 eV (PAW, Γ point, dipole correction) then relaxed it for up to 12 steps, towards 0.12 eV/Å. Atoms tagged 0 stayed where the potentials put them, and those tagged 2 moved as one body. The undoped stacks' and crystalline oxides' values were calculated beforehand in the DFT code, with the same PAW files. A threshold shift is the vacuum step of a blank, which is the same stack with a layer of HfO₂, less this stack's.", "check_against_measurements": "This method missed its check: for six elements, differences between mean shifts were 0.32 V off, where 0.25 was allowed and predicting no change gives 0.44. That supports a large change's direction, and not its size. The other quantities are unchecked. No measured shift was compared for Ca.", "limits": "There is no silicon channel, gate metal or fixed charge, and the layer was put at the interface by hand. The potentials have no explicit long-range electrostatics. PET-MAD's energies favour large dipoles more than r²SCAN's do, so it probably exaggerates differences between layers. The slab's free faces can set its gap. The melt's height is fixed by an assumed volume for each oxide, which the added thickness mostly repeats.", "note": "This is one small glass. Its step scatters from glass to glass by 0.6 to 1.2 V, depending on the layer, so only the mean of many is a prediction. A state's shares are as the DFT code divides it among the atoms, and another division would give other shares.", "zero_of_the_shifts": "The blank only adds HfO₂ to HfO₂, which should shift nothing, yet its vacuum step lies 0.26 ± 0.05 V from that of the stack with no layer, for an unknown cause. So the zero of these shifts is unsure by about that much, and those from the blank were mostly more negative than the measured ones.", "threshold_shift_of_all_cells_V": {"mean": -0.722, "standard_error": 0.076, "cells": 127, "mean_from_the_stack_with_no_layer": -0.454}, "r2SCAN": {"vacuum_step_hafnia_less_silica_eV": -0.862, "slab_gap_eV": 4.039, "highest_filled_state_shares": {"O": 0.96, "Si": 0.0, "Hf": 0.04, "La": 0.0, "Ca": 0.0}, "lowest_empty_state_shares": {"O": 0.43, "Si": 0.0, "Hf": 0.55, "La": 0.01, "Ca": 0.0}, "threshold_shift_V": -0.228, "largest_force_left_eV_per_angstrom": 0.109, "dopants": {"Ca": {"effective_coordination_number": 4.61, "oxygen_bond_angstrom": 2.335, "share_of_its_oxygens_on_Si": 0.63, "share_of_its_oxygens_on_Hf": 0.53}, "La": {"effective_coordination_number": 5.6, "oxygen_bond_angstrom": 2.429, "share_of_its_oxygens_on_Si": 0.57, "share_of_its_oxygens_on_Hf": 0.57}}, "Si_O_Si_bridges": 41, "oxygens_on_one_Si": 14, "O_O_bonds": 0}, "structure_from_the_learned_potentials": {"cell_angstrom": [10.5, 10.5, 29.0], "elements": "O O O Si O O Si Si O O O O O O Si O O Si Si O O O Si O O Si Si Si Si O O O Si Si O O O O O O O O O Si O Si O O O O O O Si Si Si O Si O Si O Si O O Si O Si Si O O O O O O O Hf Hf O O O Hf O O O Hf O Hf Hf O O O O Hf O Hf O O Hf O Hf O Hf O O Hf O Hf O O O O O O Hf O O O O Hf Hf Hf O O O O O Hf O Hf O O O Hf Hf Hf O O Hf O Hf O O O O O La La Ca O Ca O O Ca O O O La O O O O Ca La", "tags": "010101000100110001111001111100000010100001110011001100111000000011110011212111122111122221111111211112222122122221112211222111121211211221221121111111111111111111", "positions_angstrom": [[1.491, 1.993, 8.755], [0.696, 3.952, 12.243], [9.067, 2.102, 5.249], [6.543, 9.07, 10.601], [9.126, 8.83, 7.407], [1.291, 6.331, 11.636], [10.117, 4.784, 8.131], [3.852, 3.66, 6.418], [1.049, 8.034, 7.474], [5.142, 8.694, 9.883], [8.272, 7.332, 5.406], [5.706, 0.946, 7.976], [7.261, 2.048, 9.796], [0.408, 10.112, 8.898], [5.2, 6.271, 7.033], [8.322, 10.027, 5.212], [3.523, 3.583, 7.978], [0.678, 0.948, 9.774], [0.991, 4.859, 10.923], [9.02, 6.056, 11.803], [9.605, 8.466, 12.453], [2.605, 4.09, 5.506], [10.39, 8.672, 8.409], [1.474, 0.621, 11.129], [8.645, 4.652, 13.95], [8.453, 2.04, 10.934], [9.056, 8.839, 14.011], [8.153, 4.762, 12.4], [1.323, 4.971, 5.88], [8.034, 4.657, 5.603], [4.728, 7.453, 6.027], [4.507, 6.543, 8.48], [7.152, 0.854, 8.727], [3.943, 8.838, 6.323], [2.791, 7.704, 10.147], [4.949, 4.838, 6.328], [10.347, 4.84, 9.74], [9.481, 3.463, 7.427], [6.614, 1.457, 5.53], [8.233, 0.871, 7.508], [0.058, 4.29, 5.141], [7.347, 9.985, 9.549], [1.706, 4.696, 14.536], [3.971, 7.91, 9.106], [1.112, 4.947, 7.508], [1.286, 8.006, 5.861], [9.79, 1.682, 10.116], [2.329, 4.25, 10.216], [4.82, 10.1, 5.896], [6.773, 6.34, 7.294], [8.529, 3.564, 11.42], [9.92, 7.86, 9.799], [9.26, 3.594, 5.81], [5.319, 1.043, 6.386], [2.76, 2.947, 9.247], [3.868, 6.374, 12.321], [1.326, 3.352, 13.707], [9.29, 6.03, 7.491], [9.034, 8.709, 5.782], [0.013, 8.662, 5.133], [8.076, 6.075, 6.41], [2.578, 8.879, 5.472], [1.52, 6.485, 5.383], [8.101, 0.973, 5.885], [5.961, 9.74, 11.929], [2.683, 7.316, 11.761], [9.074, 7.584, 11.174], [2.575, 8.728, 12.529], [3.565, 8.89, 7.902], [4.25, 2.17, 5.99], [3.807, 2.229, 10.237], [8.169, 1.016, 12.114], [6.836, 5.308, 23.161], [5.108, 1.691, 12.751], [4.124, 5.545, 23.261], [7.045, 5.091, 18.347], [4.718, 3.753, 14.554], [2.641, 0.384, 15.368], [9.501, 0.788, 17.506], [4.241, 1.642, 23.3], [8.148, 0.193, 23.303], [4.585, 1.995, 16.749], [7.068, 3.933, 19.914], [4.157, 1.671, 14.841], [5.91, 6.087, 15.217], [6.906, 7.235, 22.474], [1.342, 3.501, 21.691], [5.203, 7.258, 23.694], [10.422, 3.425, 23.28], [0.323, 7.376, 19.652], [2.14, 5.401, 17.925], [9.862, 1.308, 19.362], [8.206, 8.899, 18.528], [2.296, 8.587, 19.374], [8.407, 1.199, 20.841], [10.188, 3.207, 18.777], [9.499, 9.015, 23.096], [5.014, 5.247, 17.986], [3.667, 5.029, 19.463], [2.611, 6.679, 20.366], [8.787, 7.463, 19.767], [7.965, 7.993, 23.867], [8.251, 6.118, 21.33], [9.114, 5.044, 22.854], [5.631, 1.891, 21.867], [4.69, 1.389, 18.621], [2.655, 2.051, 22.218], [4.834, 5.332, 21.446], [0.771, 10.294, 19.791], [2.27, 4.957, 22.698], [2.919, 10.434, 23.46], [8.423, 8.948, 21.385], [6.326, 3.813, 21.712], [7.526, 4.081, 16.674], [3.151, 9.423, 21.113], [0.027, 5.088, 21.188], [10.198, 6.704, 23.34], [4.114, 8.872, 22.93], [6.688, 4.33, 14.857], [3.544, 9.525, 16.621], [4.572, 3.592, 23.775], [5.432, 10.452, 23.42], [7.959, 3.232, 22.759], [7.126, 2.15, 14.666], [3.208, 0.151, 18.55], [0.446, 5.057, 18.99], [4.376, 3.1, 19.591], [9.326, 1.737, 22.637], [2.646, 2.42, 13.351], [0.146, 0.287, 23.248], [6.764, 6.95, 19.256], [6.74, 0.591, 13.498], [6.768, 0.052, 21.794], [5.983, 8.866, 18.853], [0.25, 2.375, 14.351], [2.817, 7.285, 23.156], [1.628, 0.155, 21.727], [1.741, 8.751, 17.407], [1.234, 6.762, 21.949], [5.739, 8.706, 21.527], [0.326, 1.826, 21.191], [1.977, 3.961, 19.923], [0.776, 8.731, 22.063], [6.002, 0.18, 19.784], [4.397, 3.944, 12.138], [10.029, 9.143, 16.947], [9.087, 2.299, 15.855], [7.48, 9.159, 13.999], [1.099, 0.348, 13.578], [9.058, 5.83, 18.484], [5.492, 9.864, 17.263], [5.388, 8.007, 14.037], [5.093, 10.398, 14.588], [9.515, 7.634, 14.994], [6.55, 4.806, 12.602], [3.646, 5.637, 15.976], [9.812, 10.128, 14.651], [3.716, 7.881, 15.541], [7.492, 7.815, 10.899], [4.104, 8.119, 18.616], [0.014, 6.05, 13.828], [3.769, 0.216, 11.422]]}, "structure_after_r2SCAN": {"cell_angstrom": [10.5, 10.5, 29.0], "elements": "O O O Si O O Si Si O O O O O O Si O O Si Si O O O Si O O Si Si Si Si O O O Si Si O O O O O O O O O Si O Si O O O O O O Si Si Si O Si O Si O Si O O Si O Si Si O O O O O O O Hf Hf O O O Hf O O O Hf O Hf Hf O O O O Hf O Hf O O Hf O Hf O Hf O O Hf O Hf O O O O O O Hf O O O O Hf Hf Hf O O O O O Hf O Hf O O O Hf Hf Hf O O Hf O Hf O O O O O La La Ca O Ca O O Ca O O O La O O O O Ca La", "tags": "010101000100110001111001111100000010100001110011001100111000000011110011212111122111122221111111211112222122122221112211222111121211211221221121111111111111111111", "positions_angstrom": [[1.491, 1.993, 8.755], [0.62, 3.941, 12.174], [9.067, 2.102, 5.249], [6.5, 9.07, 10.537], [9.126, 8.83, 7.407], [1.25, 6.326, 11.621], [10.117, 4.784, 8.131], [3.852, 3.66, 6.418], [1.049, 8.034, 7.474], [5.058, 8.665, 9.93], [8.272, 7.332, 5.406], [5.706, 0.946, 7.976], [7.242, 2.037, 9.796], [0.402, 10.112, 8.894], [5.2, 6.271, 7.033], [8.322, 10.027, 5.212], [3.523, 3.583, 7.978], [0.661, 0.957, 9.756], [0.966, 4.864, 10.893], [8.992, 6.078, 11.735], [9.52, 8.519, 12.335], [2.605, 4.09, 5.506], [10.39, 8.672, 8.409], [1.44, 0.65, 11.116], [8.588, 4.674, 13.865], [8.458, 2.065, 10.904], [8.964, 8.848, 13.885], [8.114, 4.796, 12.316], [1.323, 4.971, 5.88], [8.034, 4.657, 5.603], [4.728, 7.453, 6.027], [4.507, 6.543, 8.48], [7.152, 0.854, 8.727], [3.943, 8.838, 6.323], [2.695, 7.645, 10.067], [4.949, 4.838, 6.328], [10.321, 4.849, 9.728], [9.481, 3.463, 7.427], [6.614, 1.457, 5.53], [8.233, 0.871, 7.508], [0.058, 4.29, 5.141], [7.324, 9.944, 9.473], [1.645, 4.728, 14.43], [3.922, 7.894, 9.1], [1.112, 4.947, 7.508], [1.286, 8.006, 5.861], [9.772, 1.707, 10.054], [2.308, 4.264, 10.187], [4.82, 10.1, 5.896], [6.773, 6.34, 7.294], [8.498, 3.599, 11.345], [9.899, 7.835, 9.754], [9.26, 3.594, 5.81], [5.319, 1.043, 6.386], [2.748, 2.944, 9.239], [3.836, 6.408, 12.241], [1.268, 3.372, 13.631], [9.29, 6.03, 7.491], [9.034, 8.709, 5.782], [0.013, 8.662, 5.133], [8.076, 6.075, 6.41], [2.578, 8.879, 5.472], [1.52, 6.485, 5.383], [8.101, 0.973, 5.885], [5.98, 9.843, 11.823], [2.628, 7.325, 11.696], [9.01, 7.591, 11.094], [2.515, 8.746, 12.426], [3.565, 8.89, 7.902], [4.25, 2.17, 5.99], [3.792, 2.227, 10.221], [8.211, 1.051, 12.098], [6.596, 5.2, 22.876], [5.138, 1.807, 12.651], [3.884, 5.437, 22.976], [6.834, 5.021, 18.145], [4.639, 3.827, 14.428], [2.561, 0.458, 15.169], [9.202, 0.713, 17.276], [4.0, 1.534, 23.015], [7.908, 0.085, 23.018], [4.534, 2.001, 16.597], [6.878, 3.806, 19.656], [4.111, 1.731, 14.698], [5.874, 6.138, 15.159], [6.665, 7.127, 22.189], [1.102, 3.393, 21.406], [4.962, 7.15, 23.408], [10.181, 3.317, 22.995], [0.107, 7.312, 19.292], [1.935, 5.355, 17.663], [9.636, 1.244, 19.093], [7.977, 8.789, 18.26], [2.093, 8.479, 19.076], [8.177, 1.095, 20.56], [9.978, 3.121, 18.398], [9.258, 8.907, 22.811], [4.802, 5.123, 17.791], [3.439, 4.923, 19.239], [2.36, 6.571, 20.096], [8.576, 7.376, 19.51], [7.724, 7.885, 23.582], [8.011, 6.01, 21.044], [8.874, 4.936, 22.569], [5.391, 1.783, 21.582], [4.525, 1.341, 18.44], [2.414, 1.943, 21.933], [4.594, 5.224, 21.161], [0.54, 10.212, 19.468], [2.03, 4.849, 22.412], [2.678, 10.326, 23.175], [8.183, 8.84, 21.1], [6.086, 3.705, 21.427], [7.41, 4.053, 16.514], [2.905, 9.318, 20.825], [-0.209, 4.984, 20.886], [9.957, 6.596, 23.055], [3.873, 8.764, 22.645], [6.605, 4.383, 14.72], [3.373, 9.523, 16.369], [4.331, 3.484, 23.49], [5.192, 10.344, 23.135], [7.719, 3.124, 22.474], [7.034, 2.183, 14.594], [3.054, 0.101, 18.29], [0.239, 4.979, 18.703], [4.171, 3.012, 19.446], [9.085, 1.629, 22.352], [2.599, 2.472, 13.244], [-0.094, 0.179, 22.962], [6.548, 6.869, 19.028], [6.719, 0.64, 13.422], [6.528, -0.056, 21.509], [5.786, 8.774, 18.564], [0.199, 2.412, 14.3], [2.577, 7.177, 22.871], [1.387, 0.047, 21.442], [1.581, 8.702, 17.116], [0.993, 6.654, 21.664], [5.498, 8.598, 21.242], [0.089, 1.731, 20.91], [1.739, 3.848, 19.629], [0.535, 8.623, 21.778], [5.811, 0.079, 19.505], [4.358, 3.985, 12.016], [9.848, 9.093, 16.784], [9.013, 2.418, 15.827], [7.393, 9.179, 13.909], [0.977, 0.398, 13.474], [8.839, 5.739, 18.25], [5.337, 9.752, 16.955], [5.338, 8.012, 13.916], [4.951, 10.429, 14.305], [9.39, 7.616, 14.844], [6.513, 4.884, 12.48], [3.524, 5.693, 15.809], [9.736, 10.114, 14.519], [3.574, 7.9, 15.27], [7.423, 7.791, 10.825], [3.904, 8.019, 18.336], [-0.047, 6.06, 13.739], [3.741, 0.24, 11.503]]}, "run_times": ["melt and quench of 2 cells with the learned potential PET-MAD, 64 runs (162 atoms): 2,109 to 5,651 s each on 4 vCPUs (AMD EPYC, Intel Xeon).", "r²SCAN relaxation, 128 runs (162 atoms): 99 to 1,797 s each on 16 vCPUs (AMD EPYC, Intel Xeon).", "HSE06 single point, 4 runs (162 atoms): 420 to 709 s each on 16 vCPUs (AMD EPYC)."]}